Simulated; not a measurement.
{"formula": "K2CrH5", "space_group": "P4/mmm", "property": "electric field gradients and quadrupole couplings", "method": {"name": "r²SCAN", "program": "dft", "known_error": "In our tests on 74 crystals, none a known magnet or with a U, 83 quadrupole couplings lay typically 10% from the measured ones, but small ones can be far off, and in four salts with nearly degenerate d orbitals Fe's Mössbauer splittings were mostly 1.6 to 3 times too large."}, "notes": ["The gradients are for atoms at rest. Vzz is the tensor's principal value of largest size. A coupling is the size of eQVzz/h, for the isotope's tabulated quadrupole moment Q (Stone, IAEA, INDC(NDS)-0833, 2021). A site's number counts its element's sites in the structure's order.", "The gradients are those of the magnetic state, whose order, uneven filling of the orbitals or slight distortion can give a site a gradient or an asymmetry that the structure's symmetry forbids. Where it makes a site's atoms differ, the largest is given. An NQR line leaves out the hyperfine field of that order, which would split it.", "Our tests had no ²H.", "The remaining notes are on the crystal's structure and ground state.", "r²SCAN can choose the wrong magnetic order, or give one to a crystal that really has none."], "caution": "Some of these results are doubtful; see the notes after them.", "values": {"sites": {"K": {"Vzz_1e21_V_per_m2": -2.48, "asymmetry": 0.98, "isotope": "39K", "quadrupole_coupling_size_MHz": 3.61, "highest_NQR_line_MHz": 2.08}, "Cr": {"Vzz_1e21_V_per_m2": 8.92, "asymmetry": 0.0, "isotope": "53Cr", "quadrupole_coupling_size_MHz": 32.3, "highest_NQR_line_MHz": 16.2}, "H1": {"Vzz_1e21_V_per_m2": 1.32, "asymmetry": 0.0, "isotope": "2H", "quadrupole_coupling_size_MHz": 0.091, "highest_NQR_line_MHz": 0.068}, "H2": {"Vzz_1e21_V_per_m2": 0.61, "asymmetry": 0.02, "isotope": "2H", "quadrupole_coupling_size_MHz": 0.042, "highest_NQR_line_MHz": 0.032}}}, "structure": {"cell": {"a": 5.992, "c": 3.56}, "sites": [["K", "2e", 0, 0.5, 0.5], ["Cr", "1a", 0, 0, 0], ["H", "1b", 0, 0, 0.5], ["H", "4j", 0.2044, 0.2044, 0]], "relaxed_in": "r²SCAN", "starting_structure": "a calculated one, made by putting other elements into a structure from the Materials Project or the Crystallography Open Database and relaxing it with the learned potential PET-OMat"}, "ground_state": {"method": "r²SCAN", "program": "dft", "energy_above_hull_meV_per_atom": 0, "magnetic_order": "antiferromagnetic"}, "notes_on_the_results": {"notes": ["Where the asymmetry is near 1, Vzz's sign and axis say little.", "The remaining notes are on the crystal's structure and ground state.", "Without a U, the gap in r²SCAN of a compound with moments on an open d shell can be several times too narrow."]}, "run_times": {"this_property": ["r²SCAN single point with electric field gradients (16 atoms, 192 k-points, spin-polarised): 9 s on 16 vCPUs (Intel Xeon)."]}}